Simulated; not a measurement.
{"material": "amorphous SiO₂/largely crystalline HfO₂ with an oxide layer of 75% Sr and 25% Al", "family": "dipole layers between amorphous silica and largely crystalline hafnia", "design": {"dopant": "Al", "codopant": "Sr", "share": 75}, "added_cations_1e14_per_cm2": {"Al": 1.81, "Sr": 5.44}, "method": "Learned potentials made this structure. NEP89 quenched the two films, and PET-MAD relaxed them, and then, with every mass set to 25 u, melted the middle of the stack at 5000 K, held it at 3200 K for 4.5 ps, cooled it to 1400 K in 9 ps and then to 100 K, and relaxed it. r²SCAN at 500 eV (PAW, Γ point, dipole correction) then relaxed it for up to 12 steps, towards 0.12 eV/Å. Atoms tagged 0 stayed where the potentials put them, and those tagged 2 moved as one body. The undoped stacks' and crystalline oxides' values were calculated beforehand in the DFT code, with the same PAW files. A threshold shift is the vacuum step of a blank, which is the same stack with a layer of HfO₂, less this stack's.", "check_against_measurements": "This method missed its check: for six elements, differences between mean shifts were 0.32 V off, where 0.25 was allowed and predicting no change gives 0.44. That supports a large change's direction, and not its size. The other quantities are unchecked. Measured with Al alone, in other stacks: +40 mV for each 10¹⁴/cm² (Suarez-Segovia et al., IEEE Electron Device Letters), and +0.12 V for 0.56 nm of its oxide (Zheng et al., IEEE Transactions on Electron Devices, 2022). Measured with Sr alone, in other stacks: the most negative of five caps of unknown dose (Kirsch et al., Applied Physics Letters, 2008), whose shifts were 0.25 to 0.6 V in size (Sivasubramani et al., VLSI Symposium 2007).", "limits": "There is no silicon channel, gate metal or fixed charge, and the layer was put at the interface by hand. The potentials have no explicit long-range electrostatics. PET-MAD's energies favour large dipoles more than r²SCAN's do, so it probably exaggerates differences between layers. The slab's free faces can set its gap. The melt's height is fixed by an assumed volume for each oxide, which the added thickness mostly repeats.", "note": "This is one small glass. Its step scatters from glass to glass by 0.6 to 1.2 V, depending on the layer, so only the mean of many is a prediction. A state's shares are as the DFT code divides it among the atoms, and another division would give other shares.", "zero_of_the_shifts": "The blank only adds HfO₂ to HfO₂, which should shift nothing, yet its vacuum step lies 0.26 ± 0.05 V from that of the stack with no layer, for an unknown cause. So the zero of these shifts is unsure by about that much, and those from the blank were mostly more negative than the measured ones.", "threshold_shift_of_all_cells_V": {"mean": -0.864, "standard_error": 0.083, "cells": 128, "mean_from_the_stack_with_no_layer": -0.599}, "r2SCAN": {"vacuum_step_hafnia_less_silica_eV": 0.874, "slab_gap_eV": 2.124, "highest_filled_state_shares": {"O": 0.95, "Si": 0.02, "Hf": 0.03, "Sr": 0.01, "Al": 0.0}, "lowest_empty_state_shares": {"O": 0.55, "Si": 0.44, "Hf": 0.0, "Sr": 0.02, "Al": 0.0}, "threshold_shift_V": -2.514, "largest_force_left_eV_per_angstrom": 0.048, "dopants": {"Al": {"effective_coordination_number": 3.89, "oxygen_bond_angstrom": 1.76, "share_of_its_oxygens_on_Si": 0.57, "share_of_its_oxygens_on_Hf": 0.29}, "Sr": {"effective_coordination_number": 5.0, "oxygen_bond_angstrom": 2.5, "share_of_its_oxygens_on_Si": 0.48, "share_of_its_oxygens_on_Hf": 0.65}}, "Si_O_Si_bridges": 40, "oxygens_on_one_Si": 15, "O_O_bonds": 0}, "HSE06_on_that_structure": {"vacuum_step_hafnia_less_silica_eV": 0.781, "slab_gap_eV": 3.155}, "structure_from_the_learned_potentials": {"cell_angstrom": [10.5, 10.5, 29.0], "elements": "O O Si O Si O Si O O O O Si O Si O O Si O O O O O O Si O O O O Si O O O Si Si Si O O Si O O Si O Si O O Si Si O O Si O Si Si O Si Si O O O O O O O O O O O Si O O Si Si O O Hf Hf O O O Hf Hf O O O O Hf Hf O Hf O Hf Hf O O O O O O O Hf Hf O O O O O O O O O Hf Hf O O O Hf Hf O O Hf O Hf O O O O Hf O Hf Hf O Hf Hf O O O O O Hf O Hf O O O Sr O O O O O Al Sr Sr O Sr O O Al Sr O Sr", "tags": "00001100111011010101000000110000100001011011001110101111010001100100101011122122111212212221211121221111211112211212122221222111222112221212122111111111111111111", "positions_angstrom": [[2.664, 7.051, 7.505], [5.564, 3.476, 7.976], [6.219, 0.589, 7.006], [2.446, 10.055, 8.916], [5.233, 6.913, 10.928], [9.732, 0.053, 9.304], [6.163, 3.412, 6.476], [1.375, 8.033, 5.472], [0.184, 8.886, 14.547], [9.091, 7.131, 10.032], [0.119, 6.356, 11.97], [8.824, 4.387, 7.294], [4.775, 5.591, 11.743], [8.53, 1.072, 15.093], [7.292, 1.156, 8.118], [0.598, 3.02, 12.868], [5.41, 6.345, 5.982], [6.578, 6.528, 10.045], [6.736, 7.254, 5.673], [2.703, 9.389, 14.177], [0.376, 8.959, 7.724], [8.032, 5.595, 7.974], [9.531, 3.603, 8.534], [0.558, 3.048, 8.556], [3.46, 4.846, 8.555], [6.916, 9.828, 6.272], [10.016, 1.605, 14.97], [4.791, 3.306, 10.318], [0.179, 8.973, 6.125], [4.008, 6.889, 5.288], [3.392, 2.081, 8.577], [5.607, 4.732, 5.659], [1.664, 2.661, 11.676], [7.649, 8.38, 6.464], [3.836, 6.4, 8.432], [9.908, 4.815, 6.153], [5.872, 1.86, 6.009], [1.614, 8.948, 15.338], [5.21, 6.528, 7.581], [4.039, 7.19, 9.806], [8.664, 6.28, 15.635], [7.77, 8.082, 8.074], [4.453, 3.997, 11.754], [0.676, 8.654, 10.416], [9.162, 8.438, 5.826], [3.307, 0.58, 7.954], [7.852, 6.798, 9.084], [1.989, 7.585, 16.145], [9.292, 8.63, 12.318], [0.934, 4.253, 6.048], [2.195, 1.113, 11.753], [4.21, 3.451, 8.84], [8.156, 0.334, 9.283], [8.28, 7.511, 14.526], [0.727, 9.618, 9.142], [9.2, 8.753, 13.962], [0.987, 2.714, 5.426], [7.55, 6.878, 19.5], [1.383, 4.032, 7.577], [1.86, 5.415, 5.415], [4.829, 0.07, 7.702], [1.028, 2.926, 10.118], [7.253, 0.024, 10.484], [2.594, 0.757, 6.499], [7.766, 3.491, 6.494], [8.337, 10.087, 14.37], [0.278, 0.039, 5.619], [2.464, 6.873, 5.885], [4.826, 3.184, 15.55], [0.528, 1.597, 7.808], [10.089, 7.65, 11.26], [1.073, 1.298, 6.278], [8.017, 1.067, 16.646], [10.084, 6.757, 16.185], [8.814, 5.298, 19.594], [2.503, 8.774, 23.291], [1.033, 8.777, 21.897], [1.54, 10.16, 16.45], [9.004, 8.785, 21.69], [2.505, 1.772, 23.29], [8.628, 8.694, 19.415], [10.238, 10.482, 20.084], [2.172, 5.564, 18.272], [1.357, 0.025, 23.712], [1.379, 3.467, 16.144], [2.504, 5.27, 23.288], [10.421, 3.523, 22.175], [1.94, 8.455, 18.87], [7.758, 5.275, 23.275], [3.802, 7.022, 23.661], [5.167, 7.024, 22.185], [4.165, 1.798, 19.625], [3.801, 0.023, 23.666], [8.633, 4.868, 14.876], [10.04, 8.796, 18.001], [2.81, 3.171, 18.835], [9.004, 1.774, 21.693], [5.387, 1.668, 18.091], [1.036, 5.272, 21.892], [5.165, 0.024, 22.188], [3.842, 5.131, 19.433], [7.494, 2.084, 14.325], [5.198, 7.104, 15.897], [4.579, 7.053, 19.876], [3.75, 8.778, 21.705], [7.59, 6.09, 16.859], [10.117, 5.16, 18.079], [4.994, 3.592, 20.146], [4.996, 10.487, 20.17], [6.279, 8.775, 21.892], [5.168, 3.523, 22.185], [0.957, 3.649, 18.124], [10.353, 3.53, 20.089], [6.282, 1.772, 21.898], [10.126, 7.012, 19.947], [10.423, 7.024, 22.174], [3.762, 8.952, 19.512], [9.054, 7.027, 23.643], [6.611, 0.022, 23.71], [7.756, 8.775, 23.277], [9.007, 5.276, 21.69], [6.019, 7.145, 17.654], [1.357, 3.524, 23.712], [9.053, 0.027, 23.653], [3.753, 1.771, 21.704], [2.757, 0.407, 18.987], [0.917, 10.26, 18.39], [5.536, 0.332, 15.683], [7.759, 1.773, 23.281], [10.419, 0.027, 22.178], [3.802, 3.52, 23.661], [6.466, 0.035, 17.525], [9.03, 1.808, 19.549], [6.282, 5.275, 21.891], [6.612, 3.528, 23.706], [1.36, 7.021, 23.706], [4.902, 9.02, 17.907], [9.052, 3.526, 23.646], [0.686, 7.017, 17.812], [3.753, 5.27, 21.704], [5.526, 1.918, 14.251], [1.035, 1.775, 21.896], [6.613, 7.026, 23.704], [7.786, 0.214, 19.274], [4.889, 10.339, 10.808], [2.437, 1.694, 14.405], [0.092, 1.745, 18.168], [5.054, 5.274, 17.917], [5.415, 3.293, 12.78], [7.399, 8.72, 17.723], [2.843, 0.44, 13.308], [9.226, 4.588, 12.699], [5.435, 8.779, 14.269], [2.86, 3.752, 11.918], [6.928, 3.671, 16.802], [5.359, 8.209, 11.818], [7.965, 3.47, 19.076], [0.926, 2.527, 14.658], [3.482, 5.407, 15.907], [4.597, 0.478, 13.046], [3.331, 1.453, 16.585]]}, "structure_after_r2SCAN": {"cell_angstrom": [10.5, 10.5, 29.0], "elements": "O O Si O Si O Si O O O O Si O Si O O Si O O O O O O Si O O O O Si O O O Si Si Si O O Si O O Si O Si O O Si Si O O Si O Si Si O Si Si O O O O O O O O O O O Si O O Si Si O O Hf Hf O O O Hf Hf O O O O Hf Hf O Hf O Hf Hf O O O O O O O Hf Hf O O O O O O O O O Hf Hf O O O Hf Hf O O Hf O Hf O O O O Hf O Hf Hf O Hf Hf O O O O O Hf O Hf O O O Sr O O O O O Al Sr Sr O Sr O O Al Sr O Sr", "tags": "00001100111011010101000000110000100001011011001110101111010001100100101011122122111212212221211121221111211112211212122221222111222112221212122111111111111111111", "positions_angstrom": [[2.664, 7.051, 7.505], [5.564, 3.476, 7.976], [6.219, 0.589, 7.006], [2.446, 10.055, 8.916], [5.257, 6.928, 10.905], [9.751, 0.038, 9.313], [6.163, 3.412, 6.476], [1.375, 8.033, 5.472], [0.34, 8.946, 14.373], [9.124, 7.128, 9.981], [0.076, 6.256, 11.926], [8.824, 4.387, 7.294], [4.752, 5.626, 11.699], [8.689, 1.151, 14.938], [7.292, 1.156, 8.118], [0.674, 3.06, 12.785], [5.41, 6.345, 5.982], [6.587, 6.513, 10.016], [6.736, 7.254, 5.673], [2.853, 9.437, 13.954], [0.376, 8.959, 7.724], [8.032, 5.595, 7.974], [9.531, 3.603, 8.534], [0.558, 3.048, 8.556], [3.46, 4.846, 8.555], [6.916, 9.828, 6.272], [10.191, 1.633, 14.844], [4.846, 3.315, 10.282], [0.179, 8.973, 6.125], [4.008, 6.889, 5.288], [3.392, 2.081, 8.577], [5.607, 4.732, 5.659], [1.744, 2.675, 11.625], [7.649, 8.38, 6.464], [3.836, 6.4, 8.432], [9.908, 4.815, 6.153], [5.872, 1.86, 6.009], [1.783, 9.032, 15.141], [5.21, 6.528, 7.581], [4.067, 7.233, 9.777], [8.815, 6.349, 15.595], [7.77, 8.082, 8.074], [4.556, 4.016, 11.719], [0.715, 8.584, 10.391], [9.162, 8.438, 5.826], [3.307, 0.58, 7.954], [7.866, 6.797, 9.08], [2.181, 7.688, 15.954], [9.333, 8.606, 12.255], [0.934, 4.253, 6.048], [2.259, 1.123, 11.627], [4.21, 3.451, 8.84], [8.173, 0.322, 9.283], [8.38, 7.588, 14.511], [0.74, 9.587, 9.157], [9.322, 8.789, 13.897], [0.987, 2.714, 5.426], [7.732, 7.066, 19.408], [1.383, 4.032, 7.577], [1.86, 5.415, 5.415], [4.829, 0.07, 7.702], [1.08, 2.959, 10.084], [7.247, -0.038, 10.446], [2.594, 0.757, 6.499], [7.766, 3.491, 6.494], [8.479, 10.144, 14.266], [0.278, 0.039, 5.619], [2.464, 6.873, 5.885], [4.997, 3.261, 15.328], [0.528, 1.597, 7.808], [10.11, 7.582, 11.242], [1.073, 1.298, 6.278], [8.141, 1.216, 16.469], [10.292, 6.809, 15.98], [8.969, 5.467, 19.361], [2.732, 8.911, 23.05], [1.261, 8.914, 21.656], [1.736, 10.269, 16.219], [9.232, 8.922, 21.449], [2.734, 1.909, 23.049], [8.845, 8.849, 19.225], [10.436, 10.603, 19.844], [2.37, 5.684, 18.062], [1.586, 0.162, 23.471], [1.557, 3.569, 15.962], [2.733, 5.407, 23.047], [10.65, 3.66, 21.934], [2.118, 8.587, 18.666], [7.986, 5.413, 23.034], [4.031, 7.16, 23.42], [5.396, 7.162, 21.944], [4.361, 1.935, 19.408], [4.03, 0.16, 23.425], [8.649, 4.929, 14.866], [10.224, 8.923, 17.761], [3.015, 3.305, 18.62], [9.233, 1.912, 21.452], [5.572, 1.838, 17.862], [1.264, 5.41, 21.651], [5.394, 0.161, 21.947], [4.03, 5.241, 19.224], [7.72, 2.143, 14.054], [5.455, 7.168, 15.779], [4.806, 7.196, 19.573], [3.978, 8.915, 21.464], [7.847, 6.199, 16.919], [10.325, 5.284, 17.896], [5.204, 3.719, 19.914], [5.223, 10.621, 19.908], [6.508, 8.913, 21.651], [5.397, 3.661, 21.944], [1.147, 3.777, 17.952], [10.584, 3.637, 19.851], [6.51, 1.91, 21.657], [10.331, 7.151, 19.693], [10.651, 7.162, 21.933], [3.937, 9.103, 19.288], [9.283, 7.165, 23.402], [6.84, 0.16, 23.469], [7.985, 8.913, 23.036], [9.236, 5.414, 21.449], [6.185, 7.28, 17.583], [1.586, 3.662, 23.471], [9.281, 0.164, 23.412], [3.982, 1.908, 21.463], [2.952, 0.534, 18.754], [1.105, 10.379, 18.156], [5.719, 0.44, 15.498], [7.988, 1.91, 23.04], [10.648, 0.164, 21.937], [4.03, 3.657, 23.42], [6.63, 0.163, 17.407], [9.249, 1.948, 19.328], [6.51, 5.413, 21.65], [6.841, 3.665, 23.465], [1.588, 7.159, 23.465], [5.07, 9.162, 17.675], [9.281, 3.663, 23.405], [0.876, 7.129, 17.63], [3.982, 5.408, 21.464], [5.731, 1.98, 14.084], [1.264, 1.913, 21.655], [6.842, 7.164, 23.464], [7.986, 0.36, 19.079], [4.878, 10.259, 10.721], [2.577, 1.775, 14.237], [0.294, 1.862, 17.941], [5.24, 5.357, 17.72], [5.672, 3.416, 12.643], [7.572, 8.85, 17.559], [2.983, 0.51, 13.173], [9.148, 4.433, 12.72], [5.71, 8.852, 14.204], [2.973, 3.722, 11.905], [7.022, 3.798, 16.698], [5.435, 8.219, 11.783], [8.17, 3.608, 18.898], [1.076, 2.589, 14.548], [3.673, 5.541, 15.726], [4.73, 0.608, 12.866], [3.511, 1.585, 16.402]]}, "run_times": ["melt and quench of 2 cells with the learned potential PET-MAD, 64 runs (161 atoms): 2,512 to 5,317 s each on 4 vCPUs (AMD EPYC, Intel Xeon).", "r²SCAN relaxation, 128 runs (161 atoms): 124 to 1,238 s each on 16 vCPUs (AMD EPYC, Intel Xeon).", "HSE06 single point, 4 runs (161 atoms): 548 to 778 s each on 16 vCPUs (AMD EPYC, Intel Xeon)."]}